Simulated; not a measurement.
{"formula": "Sn5GeTe7", "space_group": "C2/m", "property": "Bader charges", "method": {"name": "r²SCAN+rVV10, with Bader's analysis of the density", "program": "our DFT code", "known_error": "In our tests on over 100 crystals, our DFT code's and VASP's mean charges of an element differed by 0.01 e in the median, and by about 0.3 e at most, in perchlorates, where our DFT code's match a calculation with all the electrons."}, "notes": ["Sites are numbered by element in the order of the structure's list, and are given only where an element's atoms differ by 0.05 e or more.", "A Bader charge is not an oxidation state: in a salt it's usually smaller, and in an alloy it also counts how the atoms share the space.", "Our own script averages the atoms' charges, and gives any maximum of the density on a bond between two like atoms of a non-metal or metalloid to those atoms.", "Electrons between the atoms, as in an electride, count as an atom's unless the density has a maximum there.", "The values leave out spin–orbit coupling."], "structure": {"cell": {"a": 14.596, "b": 4.321, "c": 26.032, "beta": 91.25}, "sites": [["Sn", "2a", 0, 0, 0], ["Sn", "2c", 0, 0, 0.5], ["Sn", "4i", 0.2705, 0, 0.4218], ["Sn", "4i", 0.2801, 0, 0.0776], ["Sn", "4i", 0.436, 0, 0.8535], ["Sn", "4i", 0.4418, 0, 0.6493], ["Ge", "4i", 0.1594, 0, 0.7171], ["Te", "4i", 0.0886, 0, 0.8906], ["Te", "4i", 0.0932, 0, 0.6131], ["Te", "4i", 0.1836, 0, 0.3164], ["Te", "4i", 0.1942, 0, 0.1788], ["Te", "4i", 0.3615, 0, 0.9636], ["Te", "4i", 0.3629, 0, 0.5345], ["Te", "4i", 0.452, 0, 0.2513]], "relaxed_in": "r²SCAN+rVV10", "starting_structure": "a calculated one from the Alexandria database"}, "values": {"mean_charges_e": {"Sn": 0.69, "Ge": 0.44, "Te": -0.56}, "charges_of_unlike_sites_e": {"Te1": -0.58, "Te2": -0.58, "Te3": -0.53, "Te4": -0.5, "Te5": -0.6, "Te6": -0.64, "Te7": -0.48}, "mean_basin_volumes_Å3": {"Sn": 24.6, "Ge": 23.6, "Te": 37.6}}, "ground_state": {"method": "r²SCAN+rVV10", "program": "our DFT code", "energy_above_hull_meV_per_atom": 38, "magnetic_order": "none"}, "notes_on_the_results": {"notes": ["The remaining notes are on the crystal's structure and ground state.", "The crystal's relaxation began in space group Cm with 26 atoms in the primitive cell, and ended within 0.03 Å of the higher symmetry of space group C2/m."]}, "run_times": {"this_property": ["Our DFT code, r²SCAN+rVV10 single point with Bader charges (26 atoms, 144 k-points): 3.8 min on 16 vCPUs (Intel Xeon)."]}}